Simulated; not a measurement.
{"material": "amorphous Zn₄₀Sn₂₃Al₂₁In₁₆ oxide", "family": "amorphous oxide semiconductors", "design": {"base": "Zn", "second": "Al", "second_percent": 21, "third": "Sn", "third_percent": 23, "fourth": "In", "fourth_percent": 16}, "nominal_atomic_percent": {"Al": 8.7, "In": 6.63, "O": 58.59, "Sn": 9.52, "Zn": 16.56}, "method": "One cell of this glass, which learned potentials quenched from the melt and DFT then relaxed. One cell's values scatter about the glass's. Springs kept the hot anions from pairing. So fast a quench leaves more disorder than a real glass has, and the composition may really crystallise or unmix. VASP then calculated the cells in r²SCAN+rVV10 at one k-point, without spin. A cell counts as relaxed if no force is over 0.15 eV/Å. A learned potential proposes how the ions follow a strain or a field, and directions in which it slides are pinned. That can leave one cell's modulus a fifth too high. The moduli are Voigt's averages, an upper bound. Neighbours are counted within 1.32 times the cation's usual distance to its three nearest anions, and their means are over the cations. The mean bond length averages each kind of bond's median. The formation energy is from the elements' crystals and molecules, whose runs had their own cutoff and k-meshes, with no correction. The electrons' responses are plain r²SCAN's. ε∞ is from our DFT code, by perturbation theory on a 3×3×3 mesh, with the cells as VASP had relaxed them. The ions' part of κ is VASP's, with Born charges from a finite field at one k-point. The spectrum is VASP's, of independent electrons on a 3×3×3 mesh, with the empty bands raised by HSE06's shift. Tauc's line is fitted where α is 30,000 to 200,000 per cm, and no gap is given where it ends well below the cells' lowest transitions. The index is at 633 nm, from our DFT code's ε∞, with that spectrum's dispersion.", "check_against_measurements": {"summary": "Against measurements on dense films and bulk glasses of oxides and oxynitrides, this method's mean error, and its root-mean-square error in a change, were: density 1% low and 5% (45 cases); Young's modulus 18% low and 21% (29 cases); index 1% high and 3% (34 cases); dielectric constant κ 3% low and 37% (76 cases); Tauc gap 13% low and 23% (31 cases, and 1 with no value). Over amorphous materials of all sorts, they were 1% high and 2% for 50 bond lengths, and 1% high and 13% for 53 coordination numbers. No formation energy or thermal conductivity was compared. Those cases had ε∞ from VASP's finite field at one k-point, so the index and κ with our DFT code's ε∞ haven't been compared with measurements.", "properties": {"density": {"bar": "met", "least_change_taken_as_resolved": "12%"}, "Young's modulus": {"bar": "missed, with an error in a change of 21% (23% among films), against a bar of 11% and 64% for predicting no change", "least_change_taken_as_resolved": "26%"}, "refractive index": {"bar": "missed, with an error in a change of 4.1% among films, against a bar of 3.5% and 19% for predicting no change", "least_change_taken_as_resolved": "7%"}, "dielectric constant κ": {"bar": "missed, with an error in a change of 37% (45% among films), against a bar of 15% and 90% for predicting no change", "least_change_taken_as_resolved": "57%"}, "mean bond length": {"bar": "missed, with an error in a change of 2.7% among films, against a bar of 2% and 22% for predicting no change", "least_change_taken_as_resolved": "4%"}, "mean coordination number": {"bar": "missed, with an error in a change of 13% (15% among films), against a bar of 10% and 69% for predicting no change", "least_change_taken_as_resolved": "17%"}}}, "atoms_in_the_cell": {"Al": 9, "In": 7, "O": 59, "Sn": 9, "Zn": 17}, "density_g_per_cm3": 5.695, "youngs_modulus_gpa": 104.923, "mean_coordination": 5.024, "mean_bond_length_angstrom": 2.01, "formation_energy_ev_per_atom": -2.014, "static_dielectric_constant": 13.375, "refractive_index": 2.037, "bulk_modulus_gpa": 112.955, "shear_modulus_gpa": 39.0, "electronic_dielectric_constant": 3.964, "hse06_gap_between_levels_at_gamma_ev": 2.358, "failures": [], "structure_from_the_learned_potential": {"cubic_cell_side_angstrom": 10.686, "positions_angstrom": {"Al": [[6.292, 10.185, 9.567], [7.391, 1.578, 2.423], [0.405, 4.415, 9.356], [9.02, 4.044, 3.896], [7.391, 6.105, 5.827], [1.014, 8.86, 7.089], [10.129, 6.522, 7.885], [10.635, 3.164, 1.041], [3.549, 6.826, 1.566]], "In": [[2.422, 9.091, 4.07], [0.262, 1.081, 9.109], [10.179, 0.142, 4.507], [10.238, 8.447, 2.334], [3.281, 10.329, 8.952], [7.241, 9.318, 4.713], [1.839, 7.572, 9.777]], "O": [[8.577, 8.848, 1.157], [6.094, 8.734, 3.043], [4.833, 3.442, 1.458], [9.109, 8.399, 4.096], [5.089, 6.384, 2.256], [5.163, 9.191, 8.465], [6.831, 4.746, 6.829], [10.28, 3.967, 2.616], [3.451, 0.54, 2.085], [5.13, 2.439, 5.575], [6.209, 6.15, 9.268], [1.204, 10.555, 7.721], [2.602, 8.31, 7.84], [0.973, 3.066, 8.219], [8.917, 0.783, 2.876], [5.992, 8.867, 0.312], [3.868, 5.041, 6.925], [7.448, 5.798, 1.3], [1.427, 3.891, 0.169], [3.444, 8.438, 2.332], [0.982, 5.965, 8.832], [10.598, 10.241, 0.0], [5.643, 10.279, 5.741], [6.993, 3.683, 9.573], [3.618, 6.803, 10.51], [1.253, 2.122, 1.944], [10.562, 8.338, 8.362], [0.757, 6.96, 6.444], [10.576, 4.55, 5.15], [0.491, 1.865, 5.446], [8.312, 5.639, 4.293], [0.83, 10.036, 2.749], [9.292, 1.732, 7.946], [8.887, 6.769, 6.556], [2.148, 1.268, 10.076], [3.601, 7.723, 5.258], [6.611, 0.972, 8.465], [3.531, 1.201, 7.583], [9.839, 4.625, 0.057], [8.598, 2.935, 5.263], [0.521, 6.859, 3.293], [8.55, 10.539, 5.734], [5.968, 0.715, 2.934], [4.403, 3.388, 9.33], [9.808, 2.021, 10.685], [9.686, 4.655, 8.068], [7.295, 1.37, 0.654], [7.551, 3.306, 2.875], [2.526, 9.368, 10.629], [2.881, 3.482, 3.786], [2.432, 5.526, 1.941], [3.014, 0.218, 4.784], [4.943, 0.373, 10.462], [0.214, 7.462, 0.537], [8.864, 6.829, 9.279], [8.058, 9.79, 9.234], [5.704, 4.926, 4.372], [6.363, 7.511, 5.615], [0.77, 9.346, 5.388]], "Sn": [[2.824, 3.545, 1.75], [7.995, 5.296, 10.106], [5.419, 4.659, 8.239], [9.462, 8.588, 10.026], [10.056, 3.19, 6.694], [1.763, 0.205, 1.106], [6.129, 4.695, 2.435], [10.096, 6.713, 4.928], [4.946, 9.989, 1.705]], "Zn": [[5.374, 1.106, 7.005], [8.164, 0.121, 7.51], [4.694, 0.905, 4.372], [6.765, 3.312, 5.451], [9.068, 0.349, 0.962], [5.081, 7.166, 4.087], [0.478, 5.74, 1.618], [2.075, 0.878, 6.258], [8.076, 2.096, 9.543], [4.848, 8.692, 6.549], [4.067, 4.093, 5.187], [2.701, 6.583, 6.687], [5.474, 2.26, 10.578], [2.804, 2.664, 8.706], [1.024, 3.235, 4.083], [5.101, 7.645, 9.683], [6.992, 7.717, 1.612]]}}, "structure_relaxed_by_dft": {"cubic_cell_side_angstrom": 10.674, "positions_angstrom": {"Al": [[6.281, 10.166, 9.549], [7.382, 1.579, 2.436], [0.411, 4.411, 9.353], [9.014, 4.044, 3.894], [7.381, 6.102, 5.827], [1.009, 8.849, 7.075], [10.118, 6.516, 7.88], [10.62, 3.162, 1.04], [3.547, 6.817, 1.559]], "In": [[2.394, 9.038, 4.062], [0.26, 1.077, 9.095], [10.176, 0.163, 4.506], [10.218, 8.444, 2.331], [3.275, 10.321, 8.934], [7.226, 9.314, 4.693], [1.835, 7.569, 9.767]], "O": [[8.561, 8.853, 1.152], [6.08, 8.725, 3.033], [4.837, 3.43, 1.464], [9.071, 8.365, 4.074], [5.098, 6.384, 2.229], [5.149, 9.187, 8.447], [6.823, 4.729, 6.813], [10.273, 3.972, 2.614], [3.456, 0.556, 2.086], [5.118, 2.43, 5.56], [6.21, 6.146, 9.241], [1.204, 10.54, 7.71], [2.601, 8.307, 7.825], [0.965, 3.068, 8.207], [8.914, 0.791, 2.881], [5.991, 8.858, 0.302], [3.864, 5.033, 6.927], [7.463, 5.785, 1.292], [1.435, 3.872, 0.159], [3.43, 8.426, 2.318], [0.984, 5.96, 8.825], [10.59, 10.227, 10.664], [5.645, 10.27, 5.739], [6.987, 3.672, 9.567], [3.608, 6.778, 10.488], [1.245, 2.118, 1.944], [10.553, 8.327, 8.355], [0.754, 6.948, 6.446], [10.556, 4.551, 5.144], [0.498, 1.874, 5.452], [8.301, 5.633, 4.293], [0.822, 10.032, 2.746], [9.278, 1.73, 7.929], [8.876, 6.761, 6.557], [2.146, 1.264, 10.066], [3.59, 7.694, 5.248], [6.598, 0.982, 8.465], [3.522, 1.224, 7.581], [9.836, 4.62, 0.064], [8.595, 2.924, 5.252], [0.556, 6.884, 3.308], [8.544, 10.523, 5.713], [5.964, 0.71, 2.944], [4.388, 3.412, 9.349], [9.796, 2.02, 10.67], [9.665, 4.655, 8.072], [7.289, 1.364, 0.669], [7.549, 3.307, 2.877], [2.527, 9.358, 10.62], [2.884, 3.466, 3.779], [2.441, 5.511, 1.948], [2.995, 0.174, 4.783], [4.938, 0.369, 10.452], [0.213, 7.456, 0.545], [8.86, 6.828, 9.273], [8.044, 9.779, 9.206], [5.692, 4.919, 4.355], [6.351, 7.505, 5.612], [0.736, 9.315, 5.376]], "Sn": [[2.827, 3.529, 1.745], [7.998, 5.285, 10.082], [5.42, 4.641, 8.23], [9.446, 8.588, 10.013], [10.042, 3.194, 6.692], [1.764, 0.206, 1.112], [6.132, 4.696, 2.42], [10.085, 6.719, 4.924], [4.947, 9.979, 1.702]], "Zn": [[5.363, 1.104, 6.996], [8.144, 0.131, 7.484], [4.663, 0.895, 4.362], [6.755, 3.298, 5.418], [9.06, 0.344, 0.966], [5.071, 7.133, 4.084], [0.488, 5.748, 1.629], [2.084, 0.891, 6.251], [8.062, 2.077, 9.536], [4.843, 8.679, 6.533], [4.059, 4.085, 5.182], [2.704, 6.572, 6.694], [5.468, 2.254, 10.565], [2.796, 2.682, 8.717], [1.028, 3.233, 4.079], [5.095, 7.633, 9.669], [6.984, 7.701, 1.609]]}}, "run_times": ["r²SCAN response to a field in our DFT code, 4 runs (97 to 104 atoms): 27 to 31 s each on one H100."]}